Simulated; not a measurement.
{"formula": "Hf2RhIrAs2", "space_group": "Pm", "property": "point defect", "of": {"defect": "Hf vacancy", "site": ["Hf", "1a", 0, 0, 0]}, "method": {"name": "r²SCAN supercell at one k-point, searched from several starting structures in PBEsol, corrected for its size, and set against HSE06's band edges", "program": "VASP 6.6.1, with our DFT code for the band edges and the permittivity, and pydefect 0.10.1 for the correction"}, "notes": ["The remaining notes are on the crystal's structure and ground state.", "The ground state's band edges weren't searched for again with spin–orbit coupling, so its gap with that may be too wide. The ground state's two gaps alone don't show whether spin–orbit coupling has inverted the bands."], "caution": "Some of these results are doubtful; see the notes after them.", "structure": {"cell": {"a": 7.436, "b": 4.293, "c": 14.236, "beta": 100.03}, "sites": [["Hf", "1a", 0, 0, 0], ["Hf", "1a", 0.2478, 0, 0.7499], ["Hf", "1a", 0.4981, 0, 0.5008], ["Hf", "1a", 0.7495, 0, 0.2484], ["Hf", "1b", 0.0023, 0.5, 0.5011], ["Hf", "1b", 0.2491, 0.5, 0.2484], ["Hf", "1b", 0.5, 0.5, 0.0011], ["Hf", "1b", 0.7522, 0.5, 0.7512], ["Rh", "1a", 0.1869, 0, 0.5631], ["Rh", "1a", 0.6876, 0, 0.0611], ["Rh", "1a", 0.9374, 0, 0.8135], ["Rh", "1b", 0.1862, 0.5, 0.0614], ["Ir", "1a", 0.4377, 0, 0.3128], ["Ir", "1b", 0.438, 0.5, 0.8132], ["Ir", "1b", 0.6882, 0.5, 0.5628], ["Ir", "1b", 0.9372, 0.5, 0.3131], ["As", "1a", 0.125, 0, 0.3754], ["As", "1a", 0.3744, 0, 0.124], ["As", "1a", 0.6254, 0, 0.8753], ["As", "1a", 0.8756, 0, 0.6258], ["As", "1b", 0.1244, 0.5, 0.8752], ["As", "1b", 0.3746, 0.5, 0.6255], ["As", "1b", 0.6249, 0.5, 0.3752], ["As", "1b", 0.8745, 0.5, 0.1241]], "relaxed_in": "r²SCAN", "starting_structure": "a calculated one from the Open Quantum Materials Database"}, "values": {"host_band_gap_eV": 0.56, "stable_charges": [1, 0, -1], "transition_levels": [{"charges": "+1/0", "above_valence_band_eV": 0.33, "below_conduction_band_eV": 0.23}, {"charges": "0/-1", "above_valence_band_eV": 0.47, "below_conduction_band_eV": 0.1}], "formation_energy_with_fermi_level_at_valence_band_top_eV": {"+1": 2.15, "0": 2.48, "-1": 2.95, "-2": 3.58, "-3": 4.37, "-4": 5.22}, "formation_energy_with_fermi_level_in_mid_gap_eV": 2.43, "growth_for_these_energies": {"favours_the_defect": "most", "chemical_potentials_from_elements_at_0_K_eV": {"Hf": -1.92}, "in_equilibrium_with": ["solid HfIrAs (structure by analogy)", "solid IrAs₂ from the Materials Project", "solid HfIr₃ from the Materials Project"]}, "opposite_growth": {"chemical_potentials_from_elements_at_0_K_eV": {"Hf": -1.41}, "in_equilibrium_with": ["solid HfIrAs (structure by analogy)", "solid HfAs from the Materials Project", "solid HfIr (structure by analogy)"], "adds_to_formation_energy_eV": 0.52}, "unpaired_electrons": {"+1": 1, "0": null, "-1": null}, "capture_of_a_carrier": {"charge_before": 0, "captures": "hole", "zero_phonon_line_eV": 0.33, "relaxation_energy_eV": 0.1, "mean_phonon_energy_meV": null, "huang_rhys_factor": null, "classical_barrier_to_nonradiative_capture_eV": null, "emission_peak_if_radiative_eV": 0.23, "emission_width_at_300_K_eV": 0.17}}, "ground_state": {"method": "r²SCAN", "program": "our DFT code", "energy_above_hull_meV_per_atom": 0, "magnetic_order": "none"}, "notes_on_the_results": {"notes": ["Charges from +2 to −4 were calculated, in a supercell of 96 atoms whose images lie 11.4 Å apart. There, at one mean-value k-point, away from Γ, VASP relaxed 22 defect structures with PBEsol, and then, with r²SCAN, the best at each charge that the defect held. A relaxation stops, often at its first step in the second functional, once it is predicted to gain under 4 meV more in the first or 8 meV in the second, and that gain is counted. One that runs out of steps may have up to 50 meV left. The size correction (after Kumagai and Oba) uses a static permittivity of 20, from our DFT code's perturbation theory with r²SCAN. That functional gives this crystal a direct gap of only 0.24 eV, so the permittivity is a rough one, from a coarse k-mesh that avoids the points of high symmetry. Of three sites it is on the one that is lowest at a charge of 0, by 0.25 and 0.32 eV in PBEsol. Its other charges were started only there, and on another site its levels may differ. Of the eight sites that Hf has, only three were calculated.", "Aligned by the mean electrostatic potential, HSE06's valence-band top lies 0.16 eV below r²SCAN's, and its conduction-band bottom 0.18 eV above r²SCAN's, whose gap is 0.22 eV with the supercell's settings. These values leave out spin–orbit coupling, which narrows the ground state's gap by 0.08 eV. Unless it is said below, a deep level stays put while those edges move, so its depth changes by that edge's shift.", "At a charge of 0, with two unpaired electrons and 61% of the atoms' spin on three Rh, its 4 nearest Rh (at first 2.62 Å away) move about 0.1 Å inwards, and its 6 nearest As (at first 3.03 Å away) move by under 0.05 Å on average. At a charge of −1, with three unpaired electrons and 61% of the atoms' spin on four Rh, its 4 nearest Rh (at first 2.62 Å away) move by under 0.05 Å on average, and its 6 nearest As (at first 3.03 Å away) move by under 0.05 Å on average. At a charge of +1, with one unpaired electron and 46% of the atoms' spin on one Rh, its 4 nearest Rh (at first 2.62 Å away) move about 0.15 Å inwards, and its 6 nearest As (at first 3.03 Å away) move about 0.05 Å outwards.", "At a charge of 0 the defect can capture a hole from the valence-band top, which frees 0.33 eV. The atoms then move, by 1.8 amu^½ Å in mass-weighted distance, and give 0.10 eV to phonons, so the emission peaks at 0.23 eV. Of that relaxation, 0.02 eV is the correction for the cell's size, mostly for the ions' polarisation beyond it. The motion and its forces are only those within the cell. They relax too little within the cell for the phonons' energy to be told from noise, but by a classical estimate the band is 0.17 eV wide at half its height at 300 K. As it came, that energy is 18 meV, for a Huang–Rhys factor of 5.3, which is only for information. The two states' parabolas cross 0.14 eV up, which is the classical barrier to capture without light. Any error in HSE06's gap passes into these energies. With so little relaxation the barrier can't be told from noise either. In our tests in GaN, this method's emission peaks were 0.15 to 0.9 eV too low.", "The spin isn't settled, since with no unpaired electrons the charge of 0 lies only about 0.02 eV higher than with two; and with one unpaired electron the charge of −1 lies only about 0.03 eV higher than with three. This method has missed carriers that trap themselves on low-spin Co in its oxides, so it may miss one on Ir and Rh here, and a level near a band edge may in truth be deeper.", "These numbers aren't settled, and are only for information. With the Fermi level at the valence-band top, the formation energy came out at 2.38 eV at a charge of +2.", "At a charge of −2, −3 and −4, where it isn't stable, the last carriers may be the band's own, which only so small a cell holds near the defect. The size correction reaches 1.6 eV, so the energy at a charge of −4 is less sure. The level (0/−1) lies inside r²SCAN's own conduction band, and would leave the gap if it moved with that edge to HSE06's. The level (0/−1) lies so near the conduction-band bottom that the charge −1 may not be stable. The charge 0 is stable by only 0.07 eV, which is within this method's error, so it may not be stable at all. Each charge's spin was chosen at a k-point that splits degenerate levels, and in PBEsol unless another came close there, so a higher one may be the true one.", "The remaining notes are on the crystal's structure and ground state.", "In r²SCAN, a gap as narrow as this crystal's is often half the real one, or less."], "on_the_method": {"known_error": "This sort of defect wasn't checked systematically, but donors' levels deeper than 0.1 eV were 0.4 eV from measured ones on average, and anion vacancies' 0.6 eV; formation energies were 0.5 eV off for Schottky and Frenkel pairs, nearly all in halides, and a like calculation of neutral oxygen vacancies was 0.8 eV off."}}, "run_times": {"this_property": ["Our DFT code, r²SCAN single point (24 atoms, 24 k-points): 35 s on 4 vCPUs (AMD EPYC).", "Our DFT code, HSE06 single point with band energies, 2 runs (24 atoms, 40 k-points): 13 min (bands at 5 k-points) and 13 min (bands at 2 k-points) on 32 vCPUs (AMD EPYC).", "Our DFT code, r²SCAN single point with band energies (24 atoms, 40 k-points, bands at 4 k-points): 55 s on 4 vCPUs (AMD EPYC).", "Our DFT code, r²SCAN DFPT permittivity and Born charges with their ground state (24 atoms, 18 k-points): 15 min on 16 vCPUs (AMD EPYC).", "Our DFT code, r²SCAN DFPT Γ-point phonons with their ground state (24 atoms, 18 k-points): 3.0 h on 16 vCPUs (AMD EPYC).", "pydefect, finite-size charge corrections, 27 runs: 2 to 4 s each on 4 vCPUs, summing to 71 s.", "Its runs, timed or not, include those on the perfect crystal, and any on an element, but not those behind its hull of competing phases."]}}